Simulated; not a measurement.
{"title": "H₂O breaking the Ge–Ge dimer bond of (*Ge)₂(*GeH)GeF, on Ge(100)-(2×1), with one H on each dimer atom", "sort": "cleavage of a dimer bond", "process": "chemical etching, by neutral molecules or atoms in a vacuum, with no ions, light or solvent", "equation": "(*Ge)₂(*GeH)GeF + H₂O(g) → (*Ge)₂GeF(OH) + *GeH₂", "notation": "A star marks an atom that is bound to the rest of the solid, a dot a dangling bond, and (g) one molecule or atom in the gas.", "surface": "Ge(100)-(2×1), with one H on each dimer atom. On the reacting Ge atom, F took the place of H.", "molecules": ["H₂O, water"], "series": [{"series": "A molecule breaks one of a surface atom's bonds (the proton's relay: none; the surface: Ge(100)-(2×1), with one H on each dimer atom; the site: 1; the bond: to *GeH (a dimer bond); the atom's end groups: F; the atom's bonds to the solid: 3)", "what_changes": "the etchant", "here": "H₂O"}, {"series": "A molecule breaks one of a surface atom's bonds (the etchant: H₂O; the proton's relay: none; the surface: Ge(100)-(2×1), with one H on each dimer atom; the site: 1; the atom's end groups: F; the atom's bonds to the solid: 3; the kind of bond: one to the solid)", "what_changes": "the bond", "here": "to *GeH (a dimer bond)"}, {"series": "A molecule breaks one of a surface atom's bonds (the etchant: H₂O; the proton's relay: none; the surface: Ge(100)-(2×1), with one H on each dimer atom; the site: 1; the bond: to *GeH (a dimer bond); the atom's bonds to the solid: 3)", "what_changes": "the atom's end groups", "here": "F"}, {"series": "A molecule breaks one of a surface atom's bonds (the etchant: H₂O; the proton's relay: none; the atom's end groups: F; the atom's bonds to the solid: 3; the kind of bond: one to the solid)", "what_changes": "the surface and its site, and where an atom has unlike bonds the one that breaks", "here": "Ge(100)-(2×1), with one H on each dimer atom; site 1; (*Ge)₂(*GeH)GeF; bond to *GeH (a dimer bond)"}, {"series": "A molecule breaks one of a surface atom's bonds (the etchant: H₂O; the proton's relay: none; the surface: Ge(100)-(2×1), with one H on each dimer atom; the site: 1; the atom's end groups at first: F; the kind of bond: one to the solid; the earlier steps' gas: HF)", "what_changes": "the number of earlier steps on that atom, and where an atom has unlike bonds the one that breaks", "here": "0, (*Ge)₂(*GeH)GeF, bond to *GeH (a dimer bond)"}], "method": {"slab": "The slab was cut from the bulk crystal, with 7 atomic layers and an H-capped back. The lowest 2 layers and their H are held. For this record DFT relaxed all but the 32 held atoms of the slab's 80 (Ge₅₆H₂₃F), in a periodic cell of 11.31 by 11.31 Å at 90° (1.28 nm²) that is 27.5 Å high. The cell's sides and the held atoms' places were set beforehand, with our DFT code, another plane-wave PAW code.", "dft": "Plane-wave PAW DFT in VASP 6.6.1, with a cutoff of 500 eV, a 2×2 mesh of k-points shifted from Γ by 0.5 and 0.5 of a step, Gaussian smearing of 0.01 eV and a dipole correction. Each gas is one molecule in a box, at the same cutoff. The PAW datasets are VASP's F_GW_new, Ge_GW, Ge_d, H_GW and O_GW_new, whose projectors are applied in real space on slabs. Of an element's two, the one with the d shell as valence is for its atoms in the bonds that the search named, those that leave, those bound to N, O or F before the step, and a gas's. Structures were converged on r²SCAN+rVV10's own forces, to 0.03 eV/Å unless a doubt says otherwise, by our optimiser, in which a learned potential only chooses the next point. Each energy is then a single point from a fresh start, with its total moment held at a whole number. Where a closed shell on a slab had orbitals that polarise easily, or a narrow gap, a start with opposed moments was tried too, and a triplet if that won, if the gap was narrow or, in r²SCAN+rVV10, if one atom had filled and empty levels close together. A molecule with a small gap was tried at other total moments. Other methods began from r²SCAN+rVV10's moments, and on a slab kept an open shell's total. The lowest state is given, and that search can miss a lower one. The values in HSE06-D3(BJ), rev-vdW-DF2 and RPBE are such single points on r²SCAN+rVV10's structures, and not those methods' own minima or saddles. RPBE has no dispersion term, so can put a state that dispersion binds, as it does a large adsorbed molecule, far too high. Short launches in RPBE start each run, seed its spins, and print the charges of r²SCAN+rVV10's orbitals, which they then hold still. Their energies and forces, of which VASP can warn, aren't used. HSE06's exact exchange is on VASP's coarser grid (PRECFOCK = Fast), which by an estimate puts about 1% of such cases off by 0.02 to 0.05 eV, or over 10% of a small value.", "search": "Paths were searched with the potential PET-MAD (PET-MAD-S 1.6, learned from r²SCAN without spin), with D3(BJ) added. From 1 choice of reacting atoms it relaxed 98 poses with the bonds half made, tried to climb from 4 of them to saddles, and drove the bonds from 10 other starts, and found 14 paths, repeats included. 2 of the lowest paths were then tried in DFT. The record gives one that runs downhill from the gas if there is one, and otherwise the lowest, preferring those without side reactions. Each saddle has a negative curvature in DFT, and was followed down on both sides. A lower path, or another reaction altogether, may exist. Any barrier between the gas and the path's start wasn't searched for in DFT. Beside those counts, a second search from 25 new starts, with another learned potential, offered DFT one further path. The lowest product was also sought by a second search, from new starts. DFT also relaxed an adsorbed form that an earlier search had met on this surface, for this step or another. That gave the adsorbed complex.", "clusters": "A value “on a cluster” is the slab's in HSE06-D3(BJ), plus the named method's less HSE06-D3(BJ)'s on H15FGe9O, which is cut from each structure around the reacting atoms, with H on its 12 cut bonds. A gas is its own cluster. Those runs are PySCF's, all-electron and scalar-relativistic (X2C), with density fitting and no counterpoise correction. The functionals are in x2c-TZVPPall with added diffuse functions, and the VV10 and rVV10 terms are evaluated on densities that were converged without them. Whatever the cluster leaves out, such as most of a molecule's binding by dispersion, stays the hybrid's. As a test of the cut, the change from r²SCAN+rVV10 to HSE06-D3(BJ) in the barrier differs by 0.02 eV between cluster and slab, or 2% of that value. In six steps of deposition, ωB97M-V's values on a cluster lay a mean 0.07 eV (6%) from its values on the whole slab in our DFT code, mostly binding more, and 0.19 eV (25%) for one adsorption.", "zero_point_terms": "They are harmonic, from the vibrations of 11 atoms at and around the reacting bonds, with all the others held. DFT's are from central differences of 0.03 Å, which soften the turning of an X–H, so that a free H₂'s or HF's reads up to about 200i cm⁻¹. "}, "known_errors": ["Where 17 saddles from the same search were set against experiments, mostly for small molecules on silicon and metals, r²SCAN+rVV10's energy from the gas was off by 0.38 eV on average (70% of their mean size), and too low in 16. Against seven measured activation energies of eliminations from silanes, halodisilanes and germanes in the gas, r²SCAN+rVV10 with zero-point terms was off by 0.18 eV on average (8%), and missed our mark on the changes between like reactions (0.28 eV off, or about 100% of their mean size). On those molecules ωB97M-V (7%) and CCSD(T) (5%) met our marks. The highest step of one atom's removal didn't predict the measured activation energies of eight whole etches of Si and SiO₂, and missed our mark. Three of those, all by halogens or their atoms, had a stage for which no path to a stable product was found, and the other five were off by 0.8 eV on average (about 80%). These checks, and any counts of repeated searches, are from calculations in our DFT code, another code. The quickest 26 of 28 steps that were searched afresh in both codes had the same sort of outcome, though in one a search found only a part of the path. Their r²SCAN+rVV10 barriers and other energies differed by a mean 0.018 eV (under 2%), and by at most 0.05 eV but for two reaction energies (0.13 and 0.28 eV), whose searches probably found different products. The other 2 weren't compared.", "In a random 44 steps with a whole barrier, a harder search from another seed moved that by a mean 0.04 eV (3%), and lowered no highest saddle by over 0.05 eV, but in two it found only a barrier 0.3 or 0.5 eV (5 or 48%) higher. Of eight with a partial or stray path, it lowered one by 1.05 eV (75% of those barriers' mean). Of 11 with no barrier, it gave a saddle in one. ", "Energies are electronic ones, extrapolated to no smearing, with no zero-point, thermal or entropy terms and no spin–orbit coupling. They hold for this slab and coverage, and the slab's size wasn't varied for this case."], "reacting_bonds": {"mechanism_searched": "The reacting Ge atom gains OH, and the Ge atom from which it parts gains H.", "site_and_mechanism": "directly", "bonds_to_form": ["Ge49–O81", "Ge52–H82"], "bonds_to_break": ["O81–H82", "Ge49–Ge52"]}, "outcome": "One saddle was found on the path.", "values": [{"quantity": "barrier", "definition": "The energy of the saddle less that of the adsorbed complex. The path itself starts 0.07 eV above the latter, and no barrier between those two was calculated.", "eV": {"r²SCAN+rVV10": 1.12, "HSE06-D3(BJ)": 1.19, "rev-vdW-DF2": 1.03, "RPBE": 1.15, "ωB97M-V on a cluster": 1.22}, "agreement": "The slab's 3 methods with dispersion span 0.16 eV, or 14% of r²SCAN+rVV10's value.", "zero_point_term_to_add_eV": {"r²SCAN+rVV10": 0.0}}, {"quantity": "saddle's energy from the gas", "definition": "The energy of the saddle less that of the reactants apart. It's negative where the saddle lies below the gas's level.", "eV": {"r²SCAN+rVV10": 0.67, "HSE06-D3(BJ)": 0.78, "rev-vdW-DF2": 0.62, "RPBE": 1.11, "ωB97M-V on a cluster": 0.79}, "agreement": "The slab's 3 methods with dispersion agree on the sign, and span 0.16 eV, or 24% of r²SCAN+rVV10's value. RPBE, without dispersion, has the same sign as r²SCAN+rVV10.", "zero_point_term_to_add_eV": {"r²SCAN+rVV10": 0.05}}, {"quantity": "reverse barrier", "definition": "The energy of the saddle less that of the path's end.", "eV": {"r²SCAN+rVV10": 0.97, "HSE06-D3(BJ)": 0.96, "rev-vdW-DF2": 0.81, "RPBE": 0.84, "ωB97M-V on a cluster": 1.1}, "agreement": "The slab's 3 methods with dispersion span 0.16 eV, or 16% of r²SCAN+rVV10's value.", "zero_point_term_to_add_eV": {"r²SCAN+rVV10": 0.07}}, {"quantity": "adsorption energy", "definition": "The energy of the adsorbed complex less that of the reactants apart. It's negative where the gas binds, before it reacts. Only places near the reacting sites were searched.", "eV": {"r²SCAN+rVV10": -0.46, "HSE06-D3(BJ)": -0.41, "rev-vdW-DF2": -0.42, "RPBE": -0.04, "ωB97M-V on a cluster": -0.42}, "agreement": "The slab's 3 methods with dispersion agree on the sign, and span 0.05 eV, or 11% of r²SCAN+rVV10's value. RPBE, without dispersion, has the same sign as r²SCAN+rVV10.", "zero_point_term_to_add_eV": {"r²SCAN+rVV10": 0.06}}, {"quantity": "reaction energy", "definition": "The energy of the path's end less that of the reactants apart. It's negative where the step releases energy. The product is the minimum in which this path ends, and may not be the lowest.", "eV": {"r²SCAN+rVV10": -0.3, "HSE06-D3(BJ)": -0.18, "rev-vdW-DF2": -0.19, "RPBE": 0.27, "ωB97M-V on a cluster": -0.3}, "agreement": "The slab's 3 methods with dispersion agree on the sign, and span 0.12 eV, or 40% of r²SCAN+rVV10's value. RPBE, without dispersion, has the opposite sign to r²SCAN+rVV10.", "zero_point_term_to_add_eV": {"r²SCAN+rVV10": -0.02}}], "rate_constants": {"about": "log₁₀ of rates in s⁻¹ over one saddle at one site, by harmonic transition-state theory. Each takes its method's energies, and r²SCAN+rVV10's quantum vibrations of the atoms that the zero-point terms cover, with those under 50 cm⁻¹ raised to that. The spread is that of the methods with dispersion. It isn't the whole error, since tunnelling, other paths, anharmonic motion and the other atoms' entropy are left out. None is given where a barrier is too low for the theory, or from a molecule that the method binds by under 3kT. They haven't been checked against measurements, and aren't rates of growth or etching.", "tables": [{"of": "From the gas over the saddle. It's for a free site and an ideal gas at 1 Torr, and holds while adsorbed molecules mostly desorb again. None is given where they would mostly fill the site.", "rates": [{"celsius": 25, "log10_per_second": {"r²SCAN+rVV10": -9.5, "HSE06-D3(BJ)": -11.5, "rev-vdW-DF2": -8.7, "RPBE": -17.0, "ωB97M-V on a cluster": -11.7}, "spread_in_decades": 3.0}, {"celsius": 250, "log10_per_second": {"r²SCAN+rVV10": -4.4, "HSE06-D3(BJ)": -5.5, "rev-vdW-DF2": -3.9, "RPBE": -8.7, "ωB97M-V on a cluster": -5.6}, "spread_in_decades": 1.7}, {"celsius": 600, "log10_per_second": {"r²SCAN+rVV10": -1.6, "HSE06-D3(BJ)": -2.2, "rev-vdW-DF2": -1.3, "RPBE": -4.1, "ωB97M-V on a cluster": -2.3}, "spread_in_decades": 1.0}]}, {"of": "From the adsorbed complex over the saddle. The molecule can desorb instead, so this doesn't rank gases by how readily they react.", "rates": [{"celsius": 25, "log10_per_second": {"r²SCAN+rVV10": -7.4, "HSE06-D3(BJ)": -8.6, "rev-vdW-DF2": -5.8, "RPBE": null, "ωB97M-V on a cluster": -9.0}, "spread_in_decades": 3.2}, {"celsius": 250, "log10_per_second": {"r²SCAN+rVV10": 0.5, "HSE06-D3(BJ)": -0.1, "rev-vdW-DF2": 1.4, "RPBE": null, "ωB97M-V on a cluster": -0.4}, "spread_in_decades": 1.8}, {"celsius": 600, "log10_per_second": {"r²SCAN+rVV10": 4.7, "HSE06-D3(BJ)": 4.3, "rev-vdW-DF2": 5.3, "RPBE": null, "ωB97M-V on a cluster": 4.2}, "spread_in_decades": 1.1}]}, {"of": "Backwards from the path's end over the saddle.", "rates": [{"celsius": 25, "log10_per_second": {"r²SCAN+rVV10": -5.7, "HSE06-D3(BJ)": -5.5, "rev-vdW-DF2": -2.9, "RPBE": -3.5, "ωB97M-V on a cluster": -7.8}, "spread_in_decades": 4.9}, {"celsius": 250, "log10_per_second": {"r²SCAN+rVV10": 1.9, "HSE06-D3(BJ)": 2.0, "rev-vdW-DF2": 3.5, "RPBE": 3.1, "ωB97M-V on a cluster": 0.7}, "spread_in_decades": 2.8}, {"celsius": 600, "log10_per_second": {"r²SCAN+rVV10": 5.9, "HSE06-D3(BJ)": 6.0, "rev-vdW-DF2": 6.8, "RPBE": 6.6, "ωB97M-V on a cluster": 5.2}, "spread_in_decades": 1.6}]}]}, "notes": ["A separate search over sites and conformers found no product of this equation alone that lies more than 0.05 eV below this path's."], "states": {"about": "All of these are r²SCAN+rVV10's, unless a key names another method. An atom's number is its place in the cell, and a bonded neighbour is any atom within about 1.3 times the sum of the covalent radii, which at a saddle can be a mere contact. Energies count from the surface before the step, with any arriving gas far away. An imaginary wavenumber is from DFT's curvature along a direction that the optimiser's model gave, so its size is roughly a lower limit. Stiff vibrations are the harmonic ones above 1300 cm⁻¹, of the atoms around the reacting bonds alone. A slab's gap and edges are those of the whole thin slab at its k-points, surface states and underside included, so they aren't the material's own. Those points omit Γ, so they can overstate even the slab's gap, and serve only to compare states. Where a molecule has no bound empty level, its LUMO is a state of its box. The dipole is the whole cell's, and is positive where its positive end is on top. Bader's charges are left out where their basins were doubtful, and on a slab with covalent bonds between like atoms, where their signs can mislead. Hirshfeld's are on another scale, and are usually several times smaller. ", "in_order": [{"state": "the surface before the step", "is": "a minimum", "lengths_Å": {"Ge49–Ge52": 2.51}, "stiff_vibrations_per_cm": [2065], "bonded_neighbours_Å": {"Ge49": "F80 1.77, Ge41 2.45, Ge42 2.45, Ge52 2.51", "Ge52": "H75 1.54, Ge45 2.45, Ge44 2.45, Ge49 2.51"}, "hirshfeld_charges_e": {"Ge49": 0.18, "Ge52": 0.06}, "gap_eV": {"r²SCAN+rVV10": 1.39, "HSE06-D3(BJ)": 1.75}, "band_edges_from_the_vacuum_eV": {"r²SCAN+rVV10": {"highest_filled": -5.22, "lowest_empty": -3.83}, "HSE06-D3(BJ)": {"highest_filled": -5.41, "lowest_empty": -3.66}}, "dipole_e_Å": -0.24}, {"state": "the arriving gas", "is": "a molecule of H₂O", "lengths_Å": {"O81–H82": 0.96}, "stiff_vibrations_per_cm": [1629, 3778, 3882], "bonded_neighbours_Å": {"O81": "H82 0.96, H83 0.96", "H82": "O81 0.96"}, "hirshfeld_charges_e": {"O81": -0.31, "H82": 0.15}, "homo_lumo_gap_eV": {"r²SCAN+rVV10": 7.19, "HSE06-D3(BJ)": 7.95}}, {"state": "the adsorbed complex", "is": "a minimum off the path, the lowest that was found with the gas whole, which may lie at another site", "energy_eV": -0.46, "lengths_Å": {"O81–H82": 0.96, "H83–F80": 1.85, "H83–Ge49": 2.93}, "stiff_vibrations_per_cm": [1640, 2060, 3618, 3818], "bonded_neighbours_Å": {"Ge49": "F80 1.80, Ge41 2.44, Ge42 2.45, Ge52 2.51", "F80": "Ge49 1.80", "O81": "H82 0.96, H83 0.97", "H82": "O81 0.96", "H83": "O81 0.97"}, "hirshfeld_charges_e": {"Ge49": 0.18, "F80": -0.23, "O81": -0.28, "H82": 0.15, "H83": 0.11}, "gap_eV": {"r²SCAN+rVV10": 1.39, "HSE06-D3(BJ)": 1.75}, "dipole_e_Å": -0.08}, {"state": "the path's start", "is": "a minimum", "energy_eV": -0.39, "lengths_Å": {"Ge49–O81": 3.35, "Ge52–H82": 3.36, "O81–H82": 0.96, "Ge49–Ge52": 2.51}}, {"state": "the saddle", "is": "a saddle", "energy_eV": 0.67, "lengths_Å": {"Ge49–O81": 2.07, "Ge52–H82": 2.38, "O81–H82": 1.0, "Ge49–Ge52": 3.25}, "angles_deg": {"H82–O81–Ge49": 99, "Ge52–Ge49–O81": 70, "O81–H82–Ge52": 140, "Ge49–Ge52–H82": 48}, "stiff_vibrations_per_cm": [1477, 1943, 3135, 3708], "bonded_neighbours_Å": {"Ge49": "F80 1.80, O81 2.07, Ge41 2.43, Ge42 2.44", "Ge52": "H75 1.56, Ge45 2.45, Ge44 2.45", "O81": "H83 0.97, H82 1.00, Ge49 2.07", "H82": "O81 1.00"}, "hirshfeld_charges_e": {"Ge49": 0.27, "Ge52": -0.05, "O81": -0.17, "H82": 0.12}, "gap_eV": {"r²SCAN+rVV10": 1.42, "HSE06-D3(BJ)": 1.78}, "dipole_e_Å": 0.23}, {"state": "the path's end", "is": "a minimum", "energy_eV": -0.3, "lengths_Å": {"Ge49–O81": 1.78, "Ge52–H82": 1.53, "O81–H82": 2.5, "Ge49–Ge52": 4.27}, "stiff_vibrations_per_cm": [2062, 2134, 3777], "bonded_neighbours_Å": {"Ge49": "F80 1.78, O81 1.78, Ge41 2.44, Ge42 2.45", "Ge52": "H82 1.53, H75 1.54, Ge45 2.44, Ge44 2.44", "O81": "H83 0.96, Ge49 1.78", "H82": "Ge52 1.53"}, "hirshfeld_charges_e": {"Ge49": 0.32, "Ge52": 0.1, "O81": -0.3, "H82": -0.05}, "gap_eV": {"r²SCAN+rVV10": 1.47, "HSE06-D3(BJ)": 1.83}, "dipole_e_Å": -0.05}]}, "structures": {"about": "Positions in Å of the reacting groups and the atoms that hold them, with the vacuum along +z. The minima and saddles are r²SCAN+rVV10's. The slab is periodic in its plane, so two bonded atoms may be printed a cell apart.", "the path's start": "Ge41 4.29 4.14 14.04; Ge42 7.16 7.03 14.02; Ge44 6.99 1.49 14.05; Ge45 9.83 4.32 14.02; Ge49 6.21 5.11 15.20; Ge52 7.99 3.34 15.29; H75 8.39 3.03 16.74; F80 5.79 5.55 16.89; O81 5.57 2.89 17.62; H82 6.34 2.60 18.12; H83 5.61 3.86 17.66", "the saddle": "Ge41 4.22 4.08 13.96; Ge42 7.23 7.07 13.95; Ge44 7.06 1.53 14.08; Ge45 9.80 4.25 14.07; Ge49 5.71 5.59 15.15; Ge52 8.02 3.32 15.46; H75 8.82 2.51 16.53; F80 4.58 6.81 15.82; O81 6.04 5.19 17.15; H82 6.87 4.65 17.06; H83 6.20 6.00 17.65", "the path's end": "Ge41 4.24 4.15 14.01; Ge42 7.17 7.08 14.01; Ge44 7.02 1.46 14.03; Ge45 9.86 4.29 14.03; Ge49 5.57 5.74 15.29; Ge52 8.59 2.73 15.40; H75 9.61 1.71 15.93; F80 4.40 7.00 15.79; O81 6.06 5.07 16.86; H82 7.91 3.40 16.59; H83 6.41 5.75 17.45"}, "run_times": ["search for the step's paths with the learned potential PET-MAD and D3(BJ) (83 atoms): 1,965 s on 16 vCPUs (AMD EPYC).", "starts for a second search with the learned potential PET-MAD and D3(BJ) (83 atoms): 270 s on 8 vCPUs (AMD EPYC).", "searches for saddles and their ends with a learned potential, and not DFT (83 atoms): 83 s on one shared H100.", "single points on a second search's paths with the learned potential PET-MAD and D3(BJ) (83 atoms): 33 s on 4 vCPUs (AMD EPYC).", "search for the lowest product with the learned potential PET-MAD and D3(BJ) (83 atoms): 263 s on 16 vCPUs (AMD EPYC).", "first guesses at the step's saddles with the learned potential PET-MAD and D3(BJ) (83 atoms): 238 s on 16 vCPUs (AMD EPYC).", "relaxations with a learned potential, and not DFT (83 atoms): 35 s on one shared H100.", "checks of the proposed structures with the learned potential PET-MAD and D3(BJ) (83 atoms): 22 s on 8 vCPUs (AMD EPYC).", "single points of a molecule or a capped cluster in HSE06-D3(BJ), ωB97M-V, r²SCAN+rVV10, in a triple-zeta basis, in PySCF (23 atoms): 297 s on 16 vCPUs (AMD EPYC).", "single points of a molecule or a capped cluster in HSE06-D3(BJ), ωB97M-V, r²SCAN+rVV10, in a triple-zeta basis, in PySCF (3 atoms): 12 s on 8 vCPUs (AMD EPYC).", "single points of a molecule or a capped cluster in HSE06-D3(BJ), ωB97M-V, r²SCAN+rVV10, in a triple-zeta basis, in PySCF, 3 runs (26 atoms): 286 to 355 s each on 32 vCPUs (AMD EPYC, Intel Xeon)."]}